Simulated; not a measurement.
{"compound": "In2(C6H9F3NO)2(Me)4", "formula": "C16H30F6In2N2O2", "g_per_mol": 626.1, "ligands_with_charges_guessed_from_their_bond_lengths": {"C6H9F3NO": "CC(C)(C)N=C([O-])C(F)(F)F, bound by 1 N and 1 O to 2 metal atoms in the start", "Me": "[CH3-], bound by 1 C in the start"}, "crystal": "This packing is hypothetical. The start is the measured structure of Al2(C6H9F3NO)2(Me)4 (at 293 K, Bor-Hunn Huang et al., 2002, doi:10.1021/ic011072+; COD 4327515), with its Al replaced by In. A real crystal of the compound, if there is one, may pack or join in another way, which would probably make it less volatile. Some of its sites were disordered, and only one of each was kept. As it's used here, it's in P2_1/c and is made of molecules, with 2 C16H30F6In2N2O2 in a primitive cell.", "method": "Plane-wave PAW DFT in VASP 6.6.1, at 520 eV, without spin–orbit coupling. rev-vdW-DF2 relaxed the crystal, with its cell and in its starting symmetry unless a mode at Γ proved clearly unstable, and the free molecule. r²SCAN-D4, r²SCAN+rVV10 and, in all but the dearest crystals, PBE0-D4 are single points on those structures. The compound is taken to stay this crystal and to evaporate whole: melting, other crystal forms, the loss of a ligand and decomposition weren't calculated, so a value doesn't show that it can be sublimed. Each molecule is in a cube that keeps it over 9 Å from its images, with a dipole correction. The crystal's k-mesh is 3×2×1 for its energies, in a primitive cell of 6.7×11.5×15.3 Å, and repeats over at least 10.5 Å for its relaxation. PBE0's exact exchange is cut off at 7 Å in both phases. No other size of molecule was tried in the vapour. Its vibrations weren't calculated, so it has no vapour pressure, and the crystal's stability is untested.", "known_errors": ["In a check against measurements, rev-vdW-DF2 met our marks for enthalpies and temperatures, but missed our mark for changes between like compounds. They're mostly halides, carbonyls, cyclopentadienyls and β-diketonates, with no amide or alkoxide. Some vibrations, single points and gases' shapes were redone after its first scores.", "On 69 measured crystals the enthalpy's mean error was 13% in rev-vdW-DF2, 13% in r²SCAN-D4, 19% in r²SCAN+rVV10 and 11% in PBE0-D4, with biases of +8%, +3%, +17% and +3%. Part of that is the measurements', as two of one compound differ by 13% on average, in the 39 that have several. In rev-vdW-DF2 the change between 92 like pairs was off by 14 kJ/mol (81% of its mean size), with the right sign in 40 of the 53 changes of 10 kJ/mol or more.", "On 29, the kelvins at which a measured pressure is reached were off by 8%, 12%, 8% and 12%, in that order of methods, and the pressures by a mean 1.0, 1.6, 1.0 and 1.7 powers of ten. For the 16 metal-organics, hypothetical packings included, log10 of the calculated pressure over the measured one averaged +1.2, +1.9, +0.1 and +2.4, and 9 M(acac)3's entropies of sublimation were 12 to 20% too high, which r²SCAN+rVV10's high enthalpies offset.", "Hypothetical packings were off by 24% in 25 enthalpies and 15% in 6 temperatures, in rev-vdW-DF2. The worst temperature, ZrBr4's, was off by -44%.", "A second DFT program, our DFT code, repeated 44 early crystals' static energies on the same structures. It differed by a mean 1.5% in r²SCAN+rVV10, but was always lower in rev-vdW-DF2: by 4 to 7% for compounds with carbon, and by up to 18% for halides.", "In small crystals, 680 eV (six tested) or finer grids (five) moved the static energies by 0.6% at most. Another 3 Å on the least vacuum and the mesh's least repeat (eleven) moved them by up to 0.3%, or 2% in SbI3. A larger cell for the vibrations moved six crystals' entropies by up to 1.6%, and their lowest optical modes by up to 7%, but in 39 whose first cell had forces of over 0.04 eV/Å it moved the entropy by up to 6%, and in 17 of those a low mode by 10 to 58%. ", "For a random 30 early molecules of over 35 atoms, a longer search of the gas's shapes, from another seed, gained at most 0.6 kJ/mol (0.3% of the static energy). "], "spin": {"net_unpaired_electrons": "0", "about": "No other spin of the crystal's own molecule was calculated. The monomer's spin was chosen separately."}, "sublimation": [{"change": "In2(C6H9F3NO)2(Me)4, crystal → In2(C6H9F3NO)2(Me)4, gas", "static_energy_kJ_per_mol": {"rev-vdW-DF2": 126.2, "r²SCAN-D4": 112.2, "r²SCAN+rVV10": 135.4, "PBE0-D4": 106.6, "range": "28.8 kJ/mol, 24% of their mean size"}, "enthalpy_at_298_K_kJ_per_mol_guessed_as_2RT_less": {"rev-vdW-DF2": 121.3, "r²SCAN-D4": 107.3, "r²SCAN+rVV10": 130.4, "PBE0-D4": 101.7, "range": "28.7 kJ/mol, 25% of their mean size"}}, {"change": "1/2 In2(C6H9F3NO)2(Me)4, crystal → InC8F3H15NO (the monomer), gas", "static_energy_kJ_per_mol": {"rev-vdW-DF2": 105.8, "r²SCAN-D4": 104.9, "r²SCAN+rVV10": 118.9, "PBE0-D4": 98.6, "range": "20.3 kJ/mol, 19% of their mean size"}, "enthalpy_at_298_K_kJ_per_mol_guessed_as_2RT_less": {"rev-vdW-DF2": 100.9, "r²SCAN-D4": 99.9, "r²SCAN+rVV10": 113.9, "PBE0-D4": 93.6, "range": "20.3 kJ/mol, 20% of their mean size"}}], "parts_of_the_first_static_energy_kJ_per_mol": {"parting_the_rigid_molecules_in_rev-vdW-DF2": 133.1, "their_relaxing_in_the_gas_in_rev-vdW-DF2": -6.9, "the_D4_term_of_r²SCAN-D4": 79.1, "the_D4_term_of_PBE0-D4": 127.4}, "in_rev-vdW-DF2": {"mean_bonds_Å": {"relaxed_crystal": {"In–N": 2.443, "In–O": 2.383, "In–C": 2.151}, "gas": {"In–N": 2.442, "In–O": 2.378, "In–C": 2.152}}, "crystal": {"density_g_per_cm3": 1.793, "short_contacts_between_molecules_Å": {"H···H": 2.19, "C···H": 2.84, "C···C": 3.45, "In···F": 3.72}, "space_group": "P2_1/c", "hall_symbol": "-P 2ybc", "cell_Å_and_degrees": [6.684, 15.262, 12.5, 90.0, 114.575, 90.0], "fractional_sites": "In 0.7701 0.4289 0.3778; F 0.5453 0.7537 0.3318; F 0.8602 0.7369 0.4833; F 0.8489 0.7381 0.3053; O 0.8794 0.5695 0.4482; N 0.5695 0.5617 0.2843; C 0.7180 0.6091 0.3634; C 0.7406 0.7098 0.3707; C 0.3190 0.4949 0.1062; C 0.4367 0.6489 0.0976; C 0.1829 0.6143 0.1965; C 0.3796 0.5826 0.1731; C 0.5938 0.3808 0.4757; C 0.9099 0.4024 0.2541; H 0.4595 0.4690 0.0916; H 0.1803 0.5041 0.0199; H 0.2709 0.4459 0.1560; H 0.4651 0.7150 0.1356; H 0.2989 0.6531 0.0099; H 0.5846 0.6281 0.0862; H 0.1465 0.5672 0.2528; H 0.0363 0.6201 0.1125; H 0.2142 0.6785 0.2399; H 0.6842 0.3256 0.5310; H 0.4269 0.3594 0.4170; H 0.5838 0.4342 0.5321; H 0.0896 0.3983 0.3018; H 0.8666 0.4561 0.1898; H 0.8473 0.3404 0.2078"}, "gas": {"In2(C6H9F3NO)2(Me)4": {"search": "The learned potential OrbMol-v2 relaxed 32 shaken starts, with any groups turned, and no other isomer tried. DFT relaxed the shape that it has in the crystal's start, and the potential's lowest. The second ended lower, by 1.1 kJ/mol.", "ligand_atoms_at_bonding_distance": "In has 2 C and 1 N and 2 O (×2)", "dipole_D": 1.55, "structure_Å": "In -1.904 -0.025 0.308; In 1.860 0.166 -0.485; F 0.740 3.096 3.317; F 1.818 2.877 1.431; F 0.181 4.327 1.576; F -0.723 -2.603 -3.733; F -1.939 -2.491 -1.914; F -0.437 -4.063 -2.107; O -0.033 1.372 0.415; O -0.171 -0.725 -1.225; N -1.574 1.714 1.990; N 1.641 -1.926 -1.725; C -0.421 2.007 1.486; C 0.355 -1.798 -1.748; C 0.581 3.080 1.961; C -0.686 -2.748 -2.377; C -1.796 1.519 4.429; C -3.776 1.749 2.916; C -2.322 3.735 3.310; C 2.612 -4.115 -1.179; C 2.246 -3.494 -3.613; C 3.945 -2.285 -2.246; C -2.327 2.206 3.159; C 2.566 -2.968 -2.205; C -1.575 -1.703 1.622; C -3.170 0.959 -1.120; C 2.378 1.560 -2.033; C 2.339 -0.727 1.419; H -0.764 1.823 4.648; H -1.820 0.425 4.308; H -2.427 1.785 5.290; H -4.180 2.211 2.002; H -4.417 2.035 3.763; H -3.822 0.654 2.805; H -3.061 4.023 4.074; H -2.606 4.218 2.363; H -1.350 4.128 3.628; H 1.650 -4.640 -1.122; H 3.388 -4.842 -1.464; H 2.857 -3.722 -0.180; H 3.088 -4.108 -3.967; H 1.347 -4.120 -3.638; H 2.115 -2.657 -4.316; H 4.720 -3.000 -2.555; H 3.939 -1.446 -2.960; H 4.213 -1.896 -1.251; H -1.401 -2.618 1.041; H -2.442 -1.857 2.279; H -0.693 -1.488 2.242; H -2.685 1.903 -1.405; H -4.157 1.174 -0.690; H -3.290 0.328 -2.010; H 1.623 1.478 -2.826; H 2.375 2.582 -1.632; H 3.368 1.335 -2.451; H 1.655 -1.571 1.587; H 3.372 -1.101 1.423; H 2.222 0.007 2.228"}, "InC8F3H15NO (the monomer)": {"search": "The learned potential OrbMol-v2 relaxed 32 shaken starts, with its groups turned and its ligands swung about the metal. DFT relaxed the shape that it has in the crystal's start, and the potential's lowest. They ended within 0.3 kJ/mol.", "net_unpaired_electrons": 0, "ligand_atoms_at_bonding_distance": "In has 2 C and 1 N and 1 O", "dipole_D": 3.91, "structure_Å": "In 0.280 -1.140 -1.301; F 0.342 2.584 1.959; F 0.045 3.460 -0.019; F -1.669 2.617 1.054; O 0.066 1.131 -1.163; N -0.089 -0.100 0.702; C -0.100 1.070 0.113; C -0.340 2.443 0.780; C -0.512 -2.056 2.007; C -1.365 0.121 2.868; C 1.127 -0.357 2.833; C -0.214 -0.550 2.103; C 2.400 -1.514 -1.407; C -1.632 -1.837 -2.008; H -1.462 -2.231 1.477; H -0.587 -2.501 3.010; H 0.295 -2.577 1.465; H -1.164 1.173 3.096; H -1.516 -0.404 3.824; H -2.301 0.057 2.291; H 1.936 -0.862 2.283; H 1.072 -0.793 3.842; H 1.381 0.706 2.928; H 2.720 -1.692 -2.442; H 2.655 -2.395 -0.803; H 2.922 -0.636 -1.007; H -1.635 -1.923 -3.103; H -2.395 -1.112 -1.697; H -1.862 -2.819 -1.575"}}}, "run_times": ["r²SCAN single point on a molecule, to choose its spin, in VASP, 2 runs (29 to 58 atoms): 69 to 100 s each on 16 vCPUs (AMD EPYC).", "rev-vdW-DF2 relaxation of a crystal and its cell in VASP (116 atoms): 1,945 s on 16 vCPUs (AMD EPYC).", "single points on a crystal, up to r²SCAN+rVV10, in VASP (116 atoms): 1,083 s on 16 vCPUs (AMD EPYC).", "single points on a crystal, up to PBE0, in VASP (116 atoms): 4,313 s on 32 vCPUs (AMD EPYC).", "rev-vdW-DF2 single point on a molecule in its crystal's shape, in VASP (58 atoms): 285 s on 16 vCPUs (AMD EPYC).", "a search of a molecule's shapes, with the learned potential OrbMol-v2, 3 runs (29 to 58 atoms): 83 to 246 s each on 8 vCPUs (AMD EPYC, Intel Xeon).", "rev-vdW-DF2 relaxation of a molecule in VASP, 4 runs (29 to 58 atoms): 924 to 3,590 s each on 16 vCPUs (AMD EPYC).", "single points on a molecule, up to r²SCAN+rVV10, in VASP, 2 runs (29 to 58 atoms): 232 to 728 s each on 16 vCPUs (AMD EPYC, Intel Xeon).", "single points on a molecule, up to PBE0, in VASP, 2 runs (29 to 58 atoms): 189 to 1,671 s each on 16 vCPUs (AMD EPYC)."]}